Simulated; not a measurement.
{"material": "amorphous SiO₂/largely crystalline HfO₂ with an oxide layer of 50% Ba and 50% Sr", "family": "dipole layers between amorphous silica and largely crystalline hafnia", "design": {"dopant": "Ba", "codopant": "Sr", "share": 50}, "added_cations_1e14_per_cm2": {"Ba": 3.63, "Sr": 3.63}, "method": "Learned potentials made this structure. NEP89 quenched the two films, and PET-MAD relaxed them, and then, with every mass set to 25 u, melted the middle of the stack at 5000 K, held it at 3200 K for 4.5 ps, cooled it to 1400 K in 9 ps and then to 100 K, and relaxed it. r²SCAN at 500 eV (PAW, Γ point, dipole correction) then relaxed it for up to 12 steps, towards 0.12 eV/Å. Atoms tagged 0 stayed where the potentials put them, and those tagged 2 moved as one body. The undoped stacks' and crystalline oxides' values were calculated beforehand in the DFT code, with the same PAW files. A threshold shift is the vacuum step of a blank, which is the same stack with a layer of HfO₂, less this stack's.", "check_against_measurements": "This method missed its check: for six elements, differences between mean shifts were 0.32 V off, where 0.25 was allowed and predicting no change gives 0.44. That supports a large change's direction, and not its size. The other quantities are unchecked. No measured shift was compared for Ba. Measured with Sr alone, in other stacks: the most negative of five caps of unknown dose (Kirsch et al., Applied Physics Letters, 2008), whose shifts were 0.25 to 0.6 V in size (Sivasubramani et al., VLSI Symposium 2007).", "limits": "There is no silicon channel, gate metal or fixed charge, and the layer was put at the interface by hand. The potentials have no explicit long-range electrostatics. PET-MAD's energies favour large dipoles more than r²SCAN's do, so it probably exaggerates differences between layers. The slab's free faces can set its gap. The melt's height is fixed by an assumed volume for each oxide, which the added thickness mostly repeats.", "note": "This is one small glass. Its step scatters from glass to glass by 0.6 to 1.2 V, depending on the layer, so only the mean of many is a prediction. A state's shares are as the DFT code divides it among the atoms, and another division would give other shares.", "zero_of_the_shifts": "The blank only adds HfO₂ to HfO₂, which should shift nothing, yet its vacuum step lies 0.26 ± 0.05 V from that of the stack with no layer, for an unknown cause. So the zero of these shifts is unsure by about that much, and those from the blank were mostly more negative than the measured ones.", "threshold_shift_of_all_cells_V": {"mean": -1.174, "standard_error": 0.09, "cells": 127, "mean_from_the_stack_with_no_layer": -0.912}, "r2SCAN": {"vacuum_step_hafnia_less_silica_eV": 0.291, "slab_gap_eV": 3.739, "highest_filled_state_shares": {"O": 0.92, "Si": 0.0, "Hf": 0.04, "Ba": 0.03, "Sr": 0.02}, "lowest_empty_state_shares": {"O": 0.7, "Si": 0.19, "Hf": 0.01, "Ba": 0.03, "Sr": 0.07}, "threshold_shift_V": -2.187, "largest_force_left_eV_per_angstrom": 0.11, "dopants": {"Ba": {"effective_coordination_number": 5.18, "oxygen_bond_angstrom": 2.632, "share_of_its_oxygens_on_Si": 0.47, "share_of_its_oxygens_on_Hf": 0.6}, "Sr": {"effective_coordination_number": 4.15, "oxygen_bond_angstrom": 2.404, "share_of_its_oxygens_on_Si": 0.75, "share_of_its_oxygens_on_Hf": 0.25}}, "Si_O_Si_bridges": 43, "oxygens_on_one_Si": 10, "O_O_bonds": 0}, "structure_from_the_learned_potentials": {"cell_angstrom": [10.5, 10.5, 30.0], "elements": "O O O O Si Si O Si Si Si Si O O Si O O O O Si O O O Si O O O Si Si O Si Si Si Si O O O O Si O O O Si O Si O O O O Si O O O O O O Si Si O Si O O O O O Si O O O O Si O O Hf O O O O O O O O O O O O O O Hf O Hf O Hf O O Hf O O O O O Hf Hf O Hf O O O O O Hf O Hf Hf Hf O Hf O Hf O Hf O O O O O O Hf Hf Hf O Hf O O O Hf Hf Hf O O O O Hf Hf O O O Ba Sr O O Sr Ba Ba O O O Ba O Sr Sr", "tags": "1110011010111111010010010010010001010111011110111000001101001110101001011121111211222112221122121211212122222221122212121212111222121121211211121111111111111111", "positions_angstrom": [[1.663, 4.538, 11.418], [9.835, 6.612, 12.601], [1.992, 6.979, 13.001], [1.158, 9.436, 7.577], [10.282, 9.322, 8.383], [6.098, 5.203, 12.94], [6.438, 10.234, 14.133], [3.871, 9.848, 6.891], [1.077, 3.876, 12.772], [7.702, 5.45, 6.842], [3.608, 0.276, 9.791], [3.689, 7.094, 10.904], [1.117, 6.856, 10.413], [6.763, 6.97, 15.578], [7.672, 8.864, 12.309], [10.055, 3.508, 12.308], [6.388, 6.367, 6.643], [1.852, 9.048, 11.618], [8.786, 3.986, 9.235], [4.925, 8.612, 6.721], [10.165, 4.762, 9.608], [4.45, 1.598, 9.212], [5.206, 7.167, 7.404], [0.178, 0.506, 12.167], [5.641, 7.363, 8.969], [8.546, 9.056, 5.803], [3.996, 2.953, 13.346], [4.771, 2.083, 7.699], [7.656, 3.997, 6.108], [1.139, 5.254, 10.092], [1.164, 9.407, 5.965], [3.706, 4.853, 8.299], [9.131, 0.048, 6.206], [4.753, 5.004, 9.541], [3.899, 6.18, 7.364], [8.112, 3.386, 10.553], [9.299, 10.493, 7.836], [8.48, 3.238, 12.139], [9.119, 10.104, 14.158], [4.692, 2.172, 12.202], [9.624, 7.906, 7.922], [0.997, 10.258, 11.001], [4.652, 4.534, 13.313], [9.661, 0.951, 13.403], [4.362, 9.992, 10.898], [0.422, 7.996, 5.557], [2.022, 0.699, 10.18], [6.074, 6.101, 11.502], [5.03, 6.445, 10.26], [3.931, 3.467, 7.467], [6.352, 2.299, 7.567], [4.395, 0.877, 6.656], [0.125, 0.099, 5.499], [2.744, 9.601, 5.706], [7.786, 8.173, 15.082], [2.219, 7.495, 11.477], [9.46, 7.758, 6.287], [7.582, 6.131, 16.73], [7.792, 2.586, 6.913], [8.871, 6.288, 6.066], [8.358, 1.684, 12.629], [7.35, 4.149, 12.836], [6.5, 6.118, 14.191], [8.246, 1.367, 5.924], [7.687, 9.285, 13.849], [8.867, 2.793, 8.125], [2.288, 2.905, 13.23], [2.251, 5.004, 8.998], [7.91, 5.144, 8.448], [0.494, 6.529, 13.659], [3.472, 9.816, 8.479], [10.39, 9.499, 9.985], [1.838, 2.529, 18.94], [3.171, 7.924, 18.791], [1.488, 9.541, 24.498], [5.694, 0.172, 18.681], [2.199, 5.862, 17.036], [6.416, 2.706, 17.225], [5.68, 9.544, 20.896], [6.731, 6.043, 24.501], [3.13, 9.576, 20.776], [0.698, 4.391, 18.833], [1.803, 7.791, 22.681], [9.546, 9.546, 24.448], [9.542, 6.05, 24.455], [8.23, 0.774, 18.936], [8.448, 2.611, 20.834], [5.583, 0.793, 24.069], [4.333, 4.3, 22.488], [8.175, 6.046, 22.979], [5.983, 4.782, 19.229], [4.386, 7.942, 20.384], [4.333, 0.793, 22.483], [7.058, 4.295, 22.685], [7.429, 6.105, 18.807], [7.057, 0.794, 22.685], [3.48, 6.061, 20.735], [4.289, 6.053, 24.446], [0.511, 6.107, 20.621], [0.444, 2.559, 20.546], [5.587, 4.295, 24.072], [4.487, 0.713, 20.299], [7.057, 7.795, 22.687], [4.484, 4.116, 20.41], [1.806, 0.793, 22.681], [9.585, 0.794, 22.495], [9.545, 2.544, 24.45], [6.732, 9.545, 24.501], [1.803, 4.297, 22.675], [2.921, 9.542, 22.965], [4.29, 9.546, 24.438], [9.783, 0.85, 20.324], [1.814, 9.642, 18.824], [0.34, 0.793, 24.076], [9.584, 4.297, 22.496], [5.582, 7.794, 24.073], [1.672, 9.667, 16.805], [0.341, 4.294, 24.076], [8.408, 6.091, 20.68], [0.338, 7.792, 24.079], [0.429, 9.561, 20.431], [1.487, 6.039, 24.499], [8.459, 9.534, 20.903], [1.488, 2.546, 24.492], [3.253, 4.201, 18.901], [3.197, 2.485, 20.828], [7.215, 2.632, 18.97], [2.923, 6.044, 22.967], [8.173, 9.545, 22.977], [4.29, 2.545, 24.437], [9.862, 4.312, 20.375], [6.731, 2.544, 24.496], [8.55, 4.258, 18.727], [3.119, 0.816, 18.785], [8.175, 2.544, 22.975], [9.899, 7.806, 20.322], [2.922, 2.546, 22.963], [6.045, 7.568, 19.287], [5.687, 2.413, 20.285], [9.585, 7.791, 22.495], [0.623, 7.732, 18.624], [1.967, 6.09, 18.96], [7.076, 9.453, 19.449], [4.332, 7.793, 22.485], [0.533, 0.854, 18.69], [10.341, 1.887, 14.478], [2.92, 7.759, 15.667], [8.674, 7.394, 10.855], [8.5, 8.018, 18.725], [5.364, 7.446, 16.142], [6.176, 0.487, 11.808], [10.403, 4.434, 16.414], [4.433, 4.402, 16.593], [1.83, 2.807, 16.991], [0.867, 4.926, 13.987], [0.332, 7.181, 15.098], [5.484, 0.647, 16.208], [4.135, 2.413, 14.871], [1.906, 1.246, 15.382], [9.839, 8.687, 16.584]]}, "structure_after_r2SCAN": {"cell_angstrom": [10.5, 10.5, 30.0], "elements": "O O O O Si Si O Si Si Si Si O O Si O O O O Si O O O Si O O O Si Si O Si Si Si Si O O O O Si O O O Si O Si O O O O Si O O O O O O Si Si O Si O O O O O Si O O O O Si O O Hf O O O O O O O O O O O O O O Hf O Hf O Hf O O Hf O O O O O Hf Hf O Hf O O O O O Hf O Hf Hf Hf O Hf O Hf O Hf O O O O O O Hf Hf Hf O Hf O O O Hf Hf Hf O O O O Hf Hf O O O Ba Sr O O Sr Ba Ba O O O Ba O Sr Sr", "tags": "1110011010111111010010010010010001010111011110111000001101001110101001011121111211222112221122121211212122222221122212121212111222121121211211121111111111111111", "positions_angstrom": [[1.679, 4.541, 11.438], [9.915, 6.691, 12.563], [2.072, 7.01, 12.97], [1.158, 9.436, 7.577], [10.282, 9.322, 8.383], [6.196, 5.314, 12.942], [6.438, 10.498, 13.946], [3.871, 9.848, 6.891], [1.091, 3.91, 12.834], [7.702, 5.45, 6.842], [3.613, 0.28, 9.79], [3.734, 7.09, 10.883], [1.151, 6.853, 10.386], [6.818, 7.163, 15.494], [7.807, 9.096, 12.234], [10.069, 3.662, 12.25], [6.388, 6.367, 6.643], [1.903, 9.047, 11.543], [8.786, 3.986, 9.235], [4.925, 8.612, 6.721], [10.179, 4.745, 9.586], [4.45, 1.598, 9.212], [5.206, 7.167, 7.404], [0.206, 0.498, 12.118], [5.641, 7.363, 8.969], [8.546, 9.056, 5.803], [4.097, 3.112, 13.364], [4.771, 2.083, 7.699], [7.656, 3.997, 6.108], [1.145, 5.24, 10.112], [1.164, 9.407, 5.965], [3.706, 4.853, 8.299], [9.131, 0.048, 6.206], [4.778, 5.001, 9.523], [3.899, 6.18, 7.364], [8.096, 3.41, 10.549], [9.299, 10.493, 7.836], [8.518, 3.318, 12.131], [9.131, 10.332, 14.204], [4.795, 2.346, 12.205], [9.624, 7.906, 7.922], [1.026, 10.252, 10.967], [4.738, 4.707, 13.323], [9.772, 1.064, 13.346], [4.395, 10.032, 10.904], [0.422, 7.996, 5.557], [2.032, 0.709, 10.145], [6.158, 6.152, 11.462], [5.067, 6.436, 10.251], [3.931, 3.467, 7.467], [6.352, 2.299, 7.567], [4.395, 0.877, 6.656], [0.125, 0.099, 5.499], [2.744, 9.601, 5.706], [7.706, 8.465, 15.009], [2.261, 7.489, 11.438], [9.46, 7.758, 6.287], [7.752, 6.584, 16.703], [7.792, 2.586, 6.913], [8.871, 6.288, 6.066], [8.443, 1.766, 12.6], [7.394, 4.202, 12.851], [6.737, 6.266, 14.108], [8.246, 1.367, 5.924], [7.695, 9.541, 13.764], [8.867, 2.793, 8.125], [2.403, 3.052, 13.272], [2.251, 5.004, 8.998], [7.91, 5.144, 8.448], [0.571, 6.625, 13.628], [3.472, 9.816, 8.479], [10.4, 9.503, 9.974], [1.858, 3.137, 18.935], [3.194, 8.547, 18.722], [1.524, 10.179, 24.436], [5.624, 0.655, 18.513], [2.21, 6.464, 17.017], [6.615, 3.441, 17.146], [5.709, 10.192, 20.82], [6.766, 6.681, 24.439], [3.146, 10.196, 20.703], [0.769, 5.003, 18.836], [1.838, 8.429, 22.619], [9.581, 10.184, 24.386], [9.578, 6.688, 24.394], [8.177, 1.426, 18.878], [8.468, 3.256, 20.771], [5.619, 1.431, 24.008], [4.368, 4.938, 22.426], [8.21, 6.684, 22.917], [6.088, 5.359, 19.268], [4.41, 8.57, 20.316], [4.368, 1.431, 22.421], [7.094, 4.933, 22.623], [7.466, 6.726, 18.772], [7.093, 1.432, 22.623], [3.518, 6.686, 20.66], [4.324, 6.691, 24.384], [0.552, 6.736, 20.609], [0.459, 3.162, 20.511], [5.622, 4.933, 24.011], [4.492, 1.309, 20.19], [7.092, 8.433, 22.626], [4.517, 4.719, 20.361], [1.841, 1.431, 22.619], [9.62, 1.433, 22.433], [9.58, 3.182, 24.388], [6.767, 10.183, 24.439], [1.839, 4.935, 22.613], [2.956, 10.18, 22.903], [4.325, 10.184, 24.376], [9.771, 1.466, 20.251], [1.797, 10.229, 18.782], [0.376, 1.431, 24.014], [9.62, 4.935, 22.434], [5.618, 8.432, 24.012], [1.591, 10.114, 16.769], [0.376, 4.932, 24.015], [8.437, 6.743, 20.628], [0.374, 8.43, 24.017], [0.442, 10.183, 20.37], [1.522, 6.678, 24.437], [8.478, 10.164, 20.824], [1.523, 3.185, 24.43], [3.306, 4.807, 18.85], [3.217, 3.096, 20.756], [7.262, 3.364, 18.956], [2.959, 6.682, 22.906], [8.208, 10.183, 22.915], [4.326, 3.183, 24.375], [9.922, 4.947, 20.355], [6.767, 3.182, 24.435], [8.646, 4.924, 18.708], [3.093, 1.412, 18.699], [8.21, 3.182, 22.914], [9.909, 8.423, 20.282], [2.958, 3.184, 22.901], [6.062, 8.163, 19.235], [5.676, 2.992, 20.153], [9.621, 8.43, 22.433], [0.63, 8.302, 18.607], [2.015, 6.698, 18.943], [7.079, 10.074, 19.368], [4.368, 8.431, 22.423], [0.521, 1.48, 18.625], [10.55, 2.076, 14.27], [2.981, 8.276, 15.633], [8.668, 7.46, 10.893], [8.508, 8.633, 18.64], [5.335, 7.39, 15.989], [6.237, 0.671, 11.63], [10.365, 4.984, 16.475], [4.31, 4.814, 16.499], [1.854, 3.428, 16.967], [0.873, 5.018, 14.002], [0.398, 7.396, 15.005], [6.131, 1.302, 16.079], [4.275, 2.622, 14.901], [2.022, 1.674, 15.571], [9.882, 8.948, 16.496]]}, "run_times": ["melt and quench of 2 cells with the learned potential PET-MAD, 64 runs (160 atoms): 2,020 to 5,320 s each on 4 vCPUs (AMD EPYC, Intel Xeon).", "r²SCAN relaxation, 127 runs (160 atoms): 115 to 1,219 s each on 16 vCPUs (AMD EPYC, Intel Xeon).", "HSE06 single point, 4 runs (160 atoms): 393 to 486 s each on 16 vCPUs (AMD EPYC)."]}